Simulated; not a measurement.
{"material": "amorphous Sc₀.₇La₀.₃O₁.₅ on GaN", "family": "amorphous insulators on GaN and silicon carbide", "design": {"channel": "GaN", "host": "Sc", "guest": "La", "share": 0.3, "nitrogen": 0}, "what": "one cell of amorphous Sc₀.₇La₀.₃O₁.₅", "formula": "La12Sc28O60", "method": "Quenched from the melt with the learned potential PET-MAD, which also gave the vibrations, and relaxed with its cell in r²SCAN (our DFT code). The gap with vibrations is from one snapshot, so its difference from the gap at rest is noisy. A gap is at Γ. It passes over one filled level for every 20 anions, and up to as many empty ones that are spread over fewer than ten atoms. Our DFT code is version 0.2.0, and VASP is version 6.6.1, in our patched build r10. PET-MAD gives forces in two ways, as the gradient of its energy and by a quicker direct prediction, which needn't agree with it. This cell was quenched with the gradient, and the glasses in the method's own check against measurements with the direct forces. The optical permittivity is from r²SCAN in VASP.", "check_against_measurements": {"summary": "Barriers for holes were compared with 18 photoemission values from three groups, mostly of simple oxides on GaN. A change of insulator within one group's values was 0.63 eV off, against 1.03 eV for predicting no change, but among the metal oxides alone it was hardly better than predicting no change. Barriers for electrons failed the same check (1.6 eV off, no better than no change), and oxynitrides, the interface's own dipole and the other properties are unchecked.", "properties": {"barrier for holes": {"bar": "missed, with an error in a change of 0.63 eV, where 0.5 was allowed and predicting no change gives 1.03", "least_change_taken_as_resolved": "0.65 eV"}}, "failed": {"barrier for electrons": "an error in a change of 1.63 eV, against a bar of 0.50 and 1.60 for predicting no change"}}, "known_limit": "Against 12 measured cases on GaN and SiC, ten of this method's conduction edges were within about 0.8 eV, as often high as low. MgO's was about 3 eV too low, and that of an oxide of Al and Ti 1.5 eV too high. So a change in the barrier for electrons between insulators was no better than predicting none.", "caveats": ["By our own rule, a cell is partly crystallised if its cations' strongest Bragg peak is over half a perfect crystal's. Glassy ones have 0.15 to 0.4 of it, and some lie between.", "The hybrid's gaps of these glasses can miss those of real films by about 2 eV either way. Silica's is 9.9 eV against a measured 8.9 (Afanas'ev and Stesmans, 2000), and MgO's barriers on GaN are 2.3 eV for holes and 0.1 for electrons, against a measured 1.2 and 2.8 (Supardan and colleagues, 2019)."], "quench_ps": 13.8, "partly_crystallised": false, "density_g_cm3": 4.501, "optical_permittivity_zz": 4.109, "gap_ev": {"r2scan": 4.052, "hse06": 5.168, "dielectric_dependent_pbe0": 5.859, "dielectric_dependent_pbe0_with_vibrations": 5.595}, "cations": {"La": {"anions_around": 7.0, "median_bond_angstrom": 2.489}, "Sc": {"anions_around": 5.536, "median_bond_angstrom": 2.09}}, "largest_force_left_ev_angstrom": 0.044, "structure_from_learned_potential": {"lattice_angstrom": [[11.264, 0.0, 0.0], [0.0, 11.264, 0.0], [0.0, 0.0, 11.264]], "sites_fractional": [["La", 0.3223, 0.9048, 0.7229], ["La", 0.9489, 0.7594, 0.2792], ["La", 0.9924, 0.069, 0.7198], ["Sc", 0.2044, 0.5227, 0.2995], ["Sc", 0.5476, 0.7173, 0.6213], ["O", 0.751, 0.0757, 0.3845], ["O", 0.4369, 0.5091, 0.926], ["Sc", 0.8317, 0.1421, 0.9767], ["O", 0.5928, 0.844, 0.9892], ["O", 0.0161, 0.976, 0.2679], ["O", 0.7284, 0.4871, 0.1883], ["O", 0.2541, 0.0683, 0.0649], ["O", 0.7519, 0.5586, 0.9153], ["La", 0.586, 0.3986, 0.0358], ["O", 0.255, 0.3067, 0.0222], ["O", 0.9875, 0.1923, 0.3937], ["O", 0.573, 0.5208, 0.4175], ["O", 0.9941, 0.1782, 0.1098], ["Sc", 0.0127, 0.8364, 0.9038], ["O", 0.0165, 0.413, 0.5791], ["Sc", 0.8983, 0.1113, 0.2568], ["O", 0.0516, 0.4376, 0.329], ["La", 0.9251, 0.4052, 0.1651], ["O", 0.1997, 0.9008, 0.5043], ["Sc", 0.2654, 0.74, 0.4495], ["O", 0.1483, 0.6984, 0.3097], ["Sc", 0.1293, 0.5242, 0.6704], ["Sc", 0.0388, 0.7995, 0.6097], ["O", 0.966, 0.5938, 0.7231], ["O", 0.4692, 0.7678, 0.7871], ["O", 0.9221, 0.7099, 0.4853], ["O", 0.4411, 0.0202, 0.8652], ["O", 0.1294, 0.8743, 0.7681], ["Sc", 0.7627, 0.6385, 0.0789], ["O", 0.9263, 0.6082, 0.1507], ["Sc", 0.6371, 0.4471, 0.5965], ["Sc", 0.3533, 0.1748, 0.9244], ["Sc", 0.1052, 0.0372, 0.4347], ["O", 0.4807, 0.1961, 0.0447], ["O", 0.781, 0.4012, 0.4855], ["Sc", 0.8899, 0.5476, 0.5503], ["O", 0.9138, 0.8385, 0.7382], ["O", 0.046, 0.4097, 0.9776], ["O", 0.4022, 0.2824, 0.7873], ["O", 0.7649, 0.0606, 0.1341], ["Sc", 0.6461, 0.1474, 0.2467], ["Sc", 0.8119, 0.691, 0.7867], ["Sc", 0.3879, 0.46, 0.7634], ["O", 0.2536, 0.0952, 0.348], ["O", 0.1663, 0.6672, 0.5799], ["Sc", 0.6717, 0.4042, 0.3295], ["O", 0.849, 0.7716, 0.9587], ["O", 0.6856, 0.7913, 0.7186], ["La", 0.7605, 0.9165, 0.5488], ["O", 0.4957, 0.0586, 0.2624], ["O", 0.4812, 0.5412, 0.6354], ["O", 0.9826, 0.0002, 0.9569], ["O", 0.2691, 0.3979, 0.6074], ["O", 0.2263, 0.5193, 0.816], ["Sc", 0.265, 0.221, 0.6686], ["Sc", 0.0943, 0.0029, 0.1041], ["Sc", 0.2425, 0.7451, 0.156], ["O", 0.6642, 0.3552, 0.7468], ["O", 0.5841, 0.9822, 0.6431], ["O", 0.3517, 0.7806, 0.0208], ["O", 0.9743, 0.9566, 0.5373], ["La", 0.345, 0.2246, 0.2175], ["Sc", 0.0904, 0.238, 0.9605], ["Sc", 0.4819, 0.6861, 0.955], ["Sc", 0.2169, 0.4742, 0.9852], ["O", 0.3656, 0.823, 0.2741], ["O", 0.8081, 0.1395, 0.6253], ["O", 0.7698, 0.3065, 0.9989], ["O", 0.4046, 0.7989, 0.5501], ["O", 0.3691, 0.0931, 0.6162], ["O", 0.1249, 0.1675, 0.5723], ["O", 0.6285, 0.7817, 0.4644], ["O", 0.7906, 0.2678, 0.2799], ["O", 0.7514, 0.7894, 0.1872], ["Sc", 0.5972, 0.9149, 0.8155], ["La", 0.8492, 0.4041, 0.821], ["La", 0.409, 0.9864, 0.4383], ["Sc", 0.7523, 0.8987, 0.0414], ["O", 0.7279, 0.0223, 0.893], ["O", 0.1871, 0.1626, 0.8215], ["O", 0.102, 0.8265, 0.0758], ["O", 0.5498, 0.3072, 0.2445], ["O", 0.5301, 0.3101, 0.5296], ["O", 0.2447, 0.5643, 0.1329], ["La", 0.5449, 0.6903, 0.301], ["La", 0.4405, 0.9588, 0.0812], ["O", 0.2759, 0.3629, 0.3656], ["La", 0.5699, 0.1781, 0.6917], ["Sc", 0.1082, 0.32, 0.4566], ["Sc", 0.8278, 0.2231, 0.4754], ["Sc", 0.4056, 0.4407, 0.4769], ["O", 0.3487, 0.5893, 0.3888], ["O", 0.5699, 0.6212, 0.0977], ["O", 0.9425, 0.219, 0.8542], ["O", 0.7467, 0.5775, 0.6489]]}, "structure_after_r2scan": {"lattice_angstrom": [[11.328, -0.235, 0.01], [-0.235, 11.409, 0.092], [0.01, 0.092, 11.097]], "sites_fractional": [["La", 0.3204, 0.9006, 0.735], ["La", 0.9544, 0.763, 0.2784], ["La", 0.9914, 0.0697, 0.7224], ["Sc", 0.2052, 0.525, 0.2974], ["Sc", 0.5394, 0.7213, 0.6227], ["O", 0.7542, 0.0809, 0.3865], ["O", 0.4288, 0.5087, 0.9276], ["Sc", 0.8341, 0.1419, 0.9763], ["O", 0.5931, 0.845, 0.9937], ["O", 0.0167, 0.981, 0.2672], ["O", 0.7305, 0.4827, 0.1791], ["O", 0.2592, 0.0648, 0.067], ["O", 0.7524, 0.551, 0.9165], ["La", 0.5931, 0.3984, 0.0239], ["O", 0.2608, 0.3058, 0.0267], ["O", 0.9923, 0.1935, 0.3934], ["O", 0.5701, 0.5154, 0.4094], ["O", 0.9967, 0.177, 0.105], ["Sc", 0.0074, 0.834, 0.9056], ["O", 0.0091, 0.4077, 0.5784], ["Sc", 0.9022, 0.1135, 0.2578], ["O", 0.0532, 0.4357, 0.3283], ["La", 0.9278, 0.4111, 0.1589], ["O", 0.1898, 0.8943, 0.4998], ["Sc", 0.2606, 0.738, 0.4524], ["O", 0.1489, 0.6952, 0.3085], ["Sc", 0.1234, 0.5204, 0.6725], ["Sc", 0.0392, 0.8033, 0.6058], ["O", 0.9611, 0.5828, 0.7259], ["O", 0.4694, 0.7674, 0.7905], ["O", 0.9234, 0.7075, 0.483], ["O", 0.4461, 0.0232, 0.8656], ["O", 0.1258, 0.8769, 0.771], ["Sc", 0.7631, 0.6385, 0.0793], ["O", 0.9259, 0.6124, 0.1517], ["Sc", 0.6316, 0.4485, 0.5968], ["Sc", 0.3515, 0.173, 0.9277], ["Sc", 0.1071, 0.0388, 0.435], ["O", 0.485, 0.199, 0.0406], ["O", 0.7745, 0.4007, 0.4879], ["Sc", 0.8896, 0.546, 0.5493], ["O", 0.9145, 0.8293, 0.7361], ["O", 0.0566, 0.4132, 0.9792], ["O", 0.4003, 0.2833, 0.7878], ["O", 0.7666, 0.0595, 0.1351], ["Sc", 0.6529, 0.1493, 0.2448], ["Sc", 0.8073, 0.6866, 0.7834], ["Sc", 0.3836, 0.4577, 0.76], ["O", 0.2603, 0.0944, 0.3524], ["O", 0.1575, 0.6652, 0.5822], ["Sc", 0.6743, 0.4041, 0.3258], ["O", 0.8421, 0.7689, 0.9565], ["O", 0.6833, 0.7907, 0.7186], ["La", 0.7581, 0.9217, 0.5465], ["O", 0.5023, 0.0583, 0.2647], ["O", 0.4805, 0.544, 0.6337], ["O", 0.9723, 0.9935, 0.959], ["O", 0.2613, 0.3957, 0.6048], ["O", 0.2278, 0.5182, 0.813], ["Sc", 0.2684, 0.2166, 0.6672], ["Sc", 0.0933, 0.0054, 0.1008], ["Sc", 0.2408, 0.7498, 0.1536], ["O", 0.6598, 0.3561, 0.7508], ["O", 0.5841, 0.9832, 0.6413], ["O", 0.3515, 0.7842, 0.0162], ["O", 0.9721, 0.9574, 0.5368], ["La", 0.3527, 0.2246, 0.2202], ["Sc", 0.0934, 0.2467, 0.9599], ["Sc", 0.4786, 0.6874, 0.9587], ["Sc", 0.2347, 0.4745, 0.9864], ["O", 0.3667, 0.8241, 0.2723], ["O", 0.8132, 0.1427, 0.6265], ["O", 0.773, 0.3017, 0.9987], ["O", 0.3959, 0.8017, 0.5579], ["O", 0.3651, 0.0853, 0.6219], ["O", 0.1255, 0.1664, 0.5729], ["O", 0.6184, 0.7859, 0.4633], ["O", 0.7967, 0.2721, 0.2809], ["O", 0.7559, 0.7877, 0.1889], ["Sc", 0.5998, 0.9138, 0.8151], ["La", 0.8501, 0.4011, 0.8164], ["La", 0.4102, 0.9832, 0.4409], ["Sc", 0.7569, 0.8978, 0.0415], ["O", 0.731, 0.0215, 0.8891], ["O", 0.1862, 0.1626, 0.8241], ["O", 0.0996, 0.8306, 0.0778], ["O", 0.5559, 0.3018, 0.2448], ["O", 0.5141, 0.3126, 0.5403], ["O", 0.2484, 0.5721, 0.1304], ["La", 0.542, 0.6911, 0.2987], ["La", 0.4455, 0.9615, 0.0825], ["O", 0.2769, 0.366, 0.3593], ["La", 0.565, 0.1766, 0.6961], ["Sc", 0.1113, 0.3223, 0.4601], ["Sc", 0.8346, 0.2296, 0.4755], ["Sc", 0.4024, 0.442, 0.4747], ["O", 0.3463, 0.5927, 0.3946], ["O", 0.5714, 0.62, 0.0972], ["O", 0.9472, 0.2219, 0.8529], ["O", 0.7457, 0.5772, 0.6453]]}, "run_times": ["r²SCAN and HSE06 on the channel's crystal in our DFT code (4 atoms): 11 s on 16 vCPUs (Intel Xeon).", "melt and quench of the insulator on the channel with PET-MAD, 10 runs (277 atoms): 1,142 to 1,616 s each on 16 vCPUs (AMD EPYC).", "r²SCAN relaxation of the stack in our DFT code, 10 runs (367 atoms): 373 to 1,009 s each on 16 vCPUs (AMD EPYC, Intel Xeon).", "melt, quench and vibrations of the glass with PET-MAD, on its energy's gradient, 6 runs (100 atoms): 1,749 to 1,962 s each on 4 vCPUs (Intel Xeon).", "r²SCAN relaxation of the glass in our DFT code, 6 runs (100 atoms): 109 to 480 s each on 16 vCPUs (AMD EPYC).", "levels of the glass in our DFT code, once with HSE06 and twice with dielectric-dependent PBE0, 6 runs (100 atoms): 213 to 398 s each on 16 vCPUs (AMD EPYC, Intel Xeon)."]}